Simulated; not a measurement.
{"formula": "CrNi14Pt", "space_group": "P4/mmm", "property": "electric field gradients and quadrupole couplings", "method": {"name": "r²SCAN", "program": "our DFT code", "known_error": "These runs use our DFT code's usual PAW data, as the ground state did."}, "notes": ["The gradients are for atoms at rest. Vzz is the tensor's principal value of largest size. A coupling is the size of eQVzz/h, for the isotope's tabulated quadrupole moment Q (Stone, IAEA, INDC(NDS)-0833, 2021). A site's number counts its element's sites in the structure's order.", "Spin–orbit coupling is left out, which can move the gradients at and beside Pt. In our tests it moved some heavy elements' by next to nothing, and Bi's in Bi₂Se₃ by over half.", "We haven't compared a gradient at Pt with measurement, so the known error doesn't cover it.", "The gradients are those of the magnetic state, whose order, uneven filling of the orbitals or slight distortion can give a site a gradient or an asymmetry that the structure's symmetry forbids. Where it makes a site's atoms differ, the largest is given. An NQR line leaves out the hyperfine field of that order, which would split it.", "The remaining notes are on the crystal's structure and ground state.", "r²SCAN puts the magnetic metals Cr, Fe and Co too low in energy beside many of their compounds, so one that has been made can seem unstable, most of all where that element is among its competing phases.", "r²SCAN can give a metal moments that are too large, or that the real one lacks, and can choose the wrong order."], "caution": "Some of these results are doubtful; see the notes after them.", "values": {"sites": {"Cr": {"Vzz_1e21_V_per_m2": -1.54, "asymmetry": 0.0, "isotope": "53Cr", "quadrupole_coupling_size_MHz": 5.6, "highest_NQR_line_MHz": 2.8}, "Ni1": {"Vzz_1e21_V_per_m2": -1.26, "asymmetry": 0.0, "isotope": "61Ni", "quadrupole_coupling_size_MHz": 4.95, "highest_NQR_line_MHz": 2.48}, "Ni2": {"Vzz_1e21_V_per_m2": 1.07, "asymmetry": 0.0, "isotope": "61Ni", "quadrupole_coupling_size_MHz": 4.2, "highest_NQR_line_MHz": 2.1}, "Ni3": {"Vzz_1e21_V_per_m2": 0.29, "asymmetry": 0.61, "isotope": "61Ni", "quadrupole_coupling_size_MHz": 1.14, "highest_NQR_line_MHz": 0.605}, "Ni4": {"Vzz_1e21_V_per_m2": -3.58, "asymmetry": 0.09, "isotope": "61Ni", "quadrupole_coupling_size_MHz": 14.0, "highest_NQR_line_MHz": 7.03}, "Ni5": {"Vzz_1e21_V_per_m2": -1.62, "asymmetry": 0.59, "isotope": "61Ni", "quadrupole_coupling_size_MHz": 6.33, "highest_NQR_line_MHz": 3.34}, "Pt": {"Vzz_1e21_V_per_m2": 1.43, "asymmetry": 0.0, "Vzz_axis": "along c"}}}, "structure": {"cell": {"a": 5.002, "c": 7.078}, "sites": [["Cr", "1a", 0, 0, 0], ["Ni", "1b", 0, 0, 0.5], ["Ni", "1d", 0.5, 0.5, 0.5], ["Ni", "2e", 0, 0.5, 0.5], ["Ni", "2f", 0, 0.5, 0], ["Ni", "8r", 0.2488, 0.2488, 0.2592], ["Pt", "1c", 0.5, 0.5, 0]], "relaxed_in": "r²SCAN", "starting_structure": "a calculated one from the Alexandria database"}, "ground_state": {"method": "r²SCAN", "program": "our DFT code", "energy_above_hull_meV_per_atom": 64, "magnetic_order": "ferromagnetic"}, "notes_on_the_results": {"notes": ["At Pt, a coarser mesh of k-points changes the gradient by 7%.", "By Löwdin's projections in our DFT code, Pt's d orbitals hold 9.03 electrons, and dxy + dx²−y² − (dxz + dyz)/2 − dz² is −0.02, with z along the axis of Vzz. These counts move charge from anions to cations, so they compare only between sites with like neighbours, and to about 0.03 electron. A positive imbalance makes Vzz more positive, but uneven p orbitals, which aren't counted, often outweigh it.", "The gradient at Pt is what is left of large parts that cancel.", "The gradient at Ni1, Ni2, Ni3, Ni4 and Ni5 is less sure than the known error says. In our repeats of gradients over 0.3 × 10²¹ V/m² that passed our other checks, our DFT code's and VASP's sizes differed by over a quarter at 17 of 48 sites of Ni, against 4% of the sites of most other elements.", "At Cr, Ni1, Ni2, Ni3, Ni4 and Ni5, a coarser mesh of k-points may change the gradient by up to a quarter, or by 0.04 × 10²¹ V/m² where it is small."]}, "run_times": {"this_property": ["Our DFT code, r²SCAN single point with electric field gradients (16 atoms, 1,134 k-points, spin-polarised): 79 s on 16 vCPUs (Intel Xeon).", "Our DFT code, r²SCAN single point with electric field gradients on a coarser k-mesh as a check (16 atoms, 490 k-points, spin-polarised): 5.5 min on 4 vCPUs (Intel Xeon).", "Our DFT code, r²SCAN single point (16 atoms, 1,210 k-points, spin-polarised): 3.3 min on 16 vCPUs (Intel Xeon).", "Together these used 96 vCPU-minutes."]}}